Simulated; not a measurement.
{"formula": "CaMgSi", "space_group": "Pnma", "property": "point defect", "of": {"defect": "Ca vacancy"}, "method": {"name": "HSE06 supercell at one k-point, with the atoms held where r²SCAN left them after a search in PBEsol, and corrected for its size", "program": "VASP 6.6.1, with our DFT code for the band gap and the permittivities, and pydefect 0.10.1 for the correction", "known_error": "This sort of defect wasn't checked systematically, but donors' levels deeper than 0.1 eV were 0.3 eV from measured ones on average, and anion vacancies' 0.5 eV."}, "notes": ["Charges from +2 to −2 were calculated, in a supercell of 48 atoms whose images lie 11.1 Å apart. There, at one mean-value k-point, away from Γ, VASP relaxed 19 defect structures with PBEsol, and then, with r²SCAN, the best at each charge that the defect held. A relaxation stops, often at its first step in the second functional, once it is predicted to gain under 4 meV more in the first or 8 meV in the second, and that gain is counted. One that runs out of steps may have up to 50 meV left. The size correction (after Kumagai and Oba) uses a static permittivity of 24 to 28 by axis, from our DFT code's perturbation theory with r²SCAN. That functional gives this crystal a direct gap of only 0.18 eV, so the permittivity is a rough one, from a coarse k-mesh that avoids the points of high symmetry.", "At a charge of 0 or above, the vacancy's holes can bond the anions around it in many ways. So further starting structures brought those anions together, or moved one towards the empty site. The most promising new structures, if any, were also relaxed in r²SCAN, and count where it finds them clearly lower. A still lower one isn't ruled out.", "A shallow level's depth isn't the hybrid's own, since the model takes its mass and permittivity from the study in r²SCAN."], "caution": "Some of these results are doubtful; see the notes after them.", "structure": {"cell": {"a": 7.473, "b": 4.426, "c": 8.272}, "sites": [["Ca", "4c", 0.0189, 0.25, 0.1811], ["Mg", "4c", 0.1435, 0.25, 0.5639], ["Si", "4c", 0.271, 0.25, 0.8861]], "relaxed_in": "r²SCAN", "starting_structure": "a measured one from the Crystallography Open Database"}, "values": {"host_band_gap_eV": 0.29, "stable_charges": [0, -1, -2], "transition_levels": [{"charges": "0/-1", "above_valence_band_eV": 0.0, "below_conduction_band_eV": 0.29, "kind": "shallow acceptor"}, {"charges": "-1/-2", "above_valence_band_eV": 0.03, "below_conduction_band_eV": 0.27, "kind": "shallow acceptor"}]}, "ground_state": {"method": "r²SCAN", "program": "our DFT code", "energy_above_hull_meV_per_atom": 0, "magnetic_order": "none"}, "notes_on_the_results": {"notes": ["VASP then ran HSE06 on two of the defect's structures and on the perfect cell, with the atoms held. Those are the states that were stable in r²SCAN or might become so, and the hybrid hasn't tested any other charge. The valence-band top is the perfect cell's highest level, moved by r²SCAN's step from its k-point to the true top, and the gap of 0.3 eV is HSE06's by our DFT code.", "As the Fermi level rises through the gap, the defect's charge goes from 0 to −1, then −2. (0/−1) is shallow: no deeper state of its hole was found, and a hydrogen-like model with a calculated band mass of 0.32 free-electron masses binds it by under 0.01 eV. (−1/−2) is shallow: no deeper state of its hole was found, and a hydrogen-like model with a calculated band mass of 0.32 free-electron masses binds it by roughly 0.026 eV. No positive state was found to be stable in the gap.", "Counting from the valence-band top, the study from r²SCAN's energies, in the same gap, has (0/−1) shallow, under 0.01 eV from the valence-band top by a hydrogen-like model; (−1/−2) shallow, about 0.026 eV from the valence-band top by a hydrogen-like model.", "At a charge of −2, its 5 nearest Si (at first 3.08 to 3.20 Å away) move about 0.1 Å outwards, its 6 nearest Mg (at first 3.29 to 3.49 Å away) move about 0.15 Å inwards, and its 2 nearest Ca (at first 3.74 Å away) move about 0.15 Å inwards.", "In HSE06 some of the charge is in a band at a charge of −1, so that state is left out.", "These further numbers aren't settled. A state at a charge of −1 isn't counted, since some of the charge is in a band. If it is counted, then by HSE06's own states, at −1 and −2, (−1/−2) lies 0.03 eV above the valence-band top. The energy of so spread a hole depends on the cell. At its one k-point, the perfect crystal's highest filled level lies 0.34 eV below the valence-band top, and the hole gains up to 0.12 eV by exchange with itself.", "The remaining notes are on the crystal's structure and ground state.", "Learned potentials relaxed some other structures of this formula and put them higher, and DFT didn't calculate them, so one may still be lower.", "In r²SCAN, a gap as narrow as this crystal's is often half the real one, or less."]}, "run_times": {"this_property": ["Our DFT code, r²SCAN single point (12 atoms, 45 k-points): 5 s on 4 vCPUs (AMD EPYC).", "Our DFT code, HSE06 single point with band energies, 3 runs (12 atoms, 54 k-points): from 68 s (bands at 2 k-points) to 87 s (bands at 4 k-points) on 16 vCPUs (AMD EPYC), summing to 3.8 min.", "Our DFT code, r²SCAN single point with band energies (12 atoms, 72 k-points, bands at 4 k-points): 8 s on 4 vCPUs (AMD EPYC).", "Our DFT code, r²SCAN DFPT permittivity and Born charges with their ground state (12 atoms, 45 k-points): 84 s on 16 vCPUs (AMD EPYC).", "Our DFT code, r²SCAN DFPT Γ-point phonons with their ground state (12 atoms, 45 k-points): 5.2 min on 16 vCPUs (AMD EPYC).", "pydefect, finite-size charge corrections, 18 runs: 2 to 3 s each on 4 vCPUs, summing to 42 s.", "Its runs, timed or not, include those on the perfect crystal, and the semilocal search for the defect's structures."]}}